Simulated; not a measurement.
{"formula": "MgAuP", "space_group": "P3m1", "property": "Bader charges", "method": {"name": "r²SCAN, with Bader's analysis of the density", "program": "our DFT code", "known_error": "In our tests on over 100 crystals, our DFT code's and VASP's mean charges of an element differed by 0.01 e in the median, and by about 0.3 e at most, in perchlorates, where our DFT code's match a calculation with all the electrons."}, "notes": ["Sites are numbered by element in the order of the structure's list, and are given only where an element's atoms differ by 0.05 e or more.", "A Bader charge is not an oxidation state: in a salt it's usually smaller, and in an alloy it also counts how the atoms share the space.", "Our own script averages the atoms' charges, and gives any maximum of the density on a bond between two like atoms of a non-metal or metalloid to those atoms.", "Electrons between the atoms, as in an electride, count as an atom's unless the density has a maximum there.", "The values leave out spin–orbit coupling."], "structure": {"cell": {"a": 4.133, "c": 8.157}, "sites": [["Mg", "1a", 0, 0, 0], ["Mg", "1b", "1/3", "2/3", 0.3028], ["Au", "1a", 0, 0, 0.5013], ["Au", "1c", "2/3", "1/3", 0.82], ["P", "1c", "2/3", "1/3", 0.1174], ["P", "1c", "2/3", "1/3", 0.5335]], "relaxed_in": "r²SCAN", "starting_structure": "a calculated one from the Alexandria database"}, "values": {"mean_charges_e": {"Mg": 1.65, "Au": -0.64, "P": -1.01}, "charges_of_unlike_sites_e": {"P1": -1.79, "P2": -0.23}, "mean_basin_volumes_Å3": {"Mg": 6.3, "Au": 28.8, "P": 25.2}}, "ground_state": {"method": "r²SCAN", "program": "our DFT code", "energy_above_hull_meV_per_atom": 86, "magnetic_order": "none"}, "run_times": {"this_property": ["Our DFT code, r²SCAN single point with Bader charges (6 atoms, 882 k-points): 33 s on 4 vCPUs (Intel Xeon)."]}}